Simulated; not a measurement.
{"formula": "LaPO4", "space_group": "P2_1/c", "property": "the electronic and static permittivities, Born charges and optical vibrations at Γ", "method": {"name": "the dielectric response, starting from the crystal as relaxed in r²SCAN+D4", "program": "our DFT code", "run_in": "r²SCAN+D4", "as_run": ["Our DFT code calculated the response to a field by perturbation theory in r²SCAN, and the vibrations at Γ from displacements in r²SCAN+D4, for the relaxed crystal."], "by_quantity": ["birefringence: r²SCAN, of the electrons alone, at long wavelengths; in size", "electronic permittivity: r²SCAN", "refractive index: r²SCAN, of the electrons alone, at long wavelengths"], "in_general": "Perturbation theory gives the electronic permittivity and, except in most magnets, the Born charges. Where it can't take the ground state's functional, another stands in. Harmonic vibrations give the ions' part. Against measurements, r²SCAN's electronic permittivity was typically 5% off (HSE06's 2%), at worst 31% high or 66% low, and the top frequency 3%. Across 120 crystals, r²SCAN's static permittivity was typically 4% off below 20, and 21% above. Our DFT code gives the electrons' response and force constants. A repeat uses VASP. Our own scripts take slopes where runs give only forces or Berry phases, impose symmetry and sum rules, find the modes, and apply Gonze and Lee's formulas."}, "notes": ["Our DFT code calculated the response to a field by perturbation theory in r²SCAN, and the vibrations at Γ from displacements in r²SCAN+D4, for the relaxed crystal."], "structure": {"cell": {"a": 6.495, "b": 7.073, "c": 8.279, "beta": 126.55}, "sites": [["La", "4e", 0.1802, 0.1602, 0.2817], ["P", "4e", 0.3087, 0.6642, 0.1955], ["O", "4e", 0.1175, 0.6685, 0.6196], ["O", "4e", 0.1971, 0.5078, 0.2513], ["O", "4e", 0.3287, 0.6083, 0.0255], ["O", "4e", 0.4167, 0.2154, 0.1284]], "relaxed_in": "r²SCAN+D4", "starting_structure": "a measured one from the Crystallography Open Database"}, "values": {"electronic_permittivity": "3.35 (in r²SCAN)", "static_permittivity": 11.8, "refractive_index": "1.832 (in r²SCAN)", "birefringence": "0.058 (in r²SCAN)", "lowest_optical_vibration_at_Γ_in_cm⁻¹": 87, "highest_vibration_at_Γ_without_the_longitudinal_shift_in_cm⁻¹": 1090, "highest_vibration_at_Γ_with_the_longitudinal_shift_in_cm⁻¹": 1168}, "notes_on_the_results": {"notes": ["Electronic permittivity ε∞, with the ions held: 3.28 along b, and from 3.29 to 3.49 in the plane of a and c, with a mean of 3.35. Well below the gap and above the vibrations, the mean gives a refractive index of 1.832, and the birefringence is 0.058.", "Born charges in e, as means over directions: La +4.26, P +3.62 (principal values +3.32, +3.39 and +4.15), O1 −1.99 (principal values −2.61, −1.80 and −1.56), O2 −1.98 (principal values −2.92, −1.96 and −1.06), O3 −1.96 (principal values −2.75, −1.88 and −1.26), O4 −1.95 (principal values −2.81, −2.00 and −1.03).", "Static permittivity, with the ions free and the cell held: 11.1 along b, and from 11.6 to 12.8 in the plane of a and c, with a mean of 11.8. Of the 8.47 that the ions add to the mean, 1.86 comes from the vibration at 201 cm⁻¹ (kinetic energy 47% O and 44% La), 1.12 from that at 191 cm⁻¹ (59% O, 26% La and 15% P) and 1.10 from that at 149 cm⁻¹ (75% O and 16% La). The lowest vibration that adds 0.1 or more is at 91 cm⁻¹ (81% La and 15% O), and adds 0.17. The polar vibrations' mean frequency, weighted by what each adds and taken over inverse squares, is 180 cm⁻¹.", "Optical vibrations at Γ, without the longitudinal shift, run from 87 to 1090 cm⁻¹, and number 69. The lowest one's kinetic energy is 72% La and 23% O, and the highest one's 58% O and 42% P. With the field that a long polar wave brings, the highest frequency in any direction is 1168 cm⁻¹."]}, "run_times": {"this_calculation": ["Our DFT code, r²SCAN+D4 finite-difference Γ-point phonons with their ground state (24 atoms, 36 k-points): 3.5 min on 16 vCPUs (AMD EPYC).", "Our DFT code, r²SCAN DFPT permittivity and Born charges with their ground state (24 atoms, 36 k-points): 76 s on 16 vCPUs (AMD EPYC).", "Together these used 76 vCPU-minutes."]}}